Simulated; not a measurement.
{"formula": "Y8IrPd2", "space_group": "C2/m", "property": "magnetic ordering temperature, exchange couplings and magnons", "method": {"name": "r²SCAN linear response, with a classical Monte Carlo", "program": "The DFT code and UppASD 6.0.2"}, "notes": ["The spins are turned slightly, with all the electrons free to relax, and the energy is mapped on E = −Σ J e·e over pairs of unit vectors, so a positive J favours parallel spins.", "The response is on a k-mesh of 384 points, with 122 empty bands and a smearing of 0.1 eV.", "The model leaves out anisotropy, which can hold a collinear order against a small gain.", "The Curie–Weiss temperature is much rougher than an ordering temperature, and can have the wrong sign where couplings compete.", "A coupling's neighbours are the number of such pairs that an atom of its first site has, on average.", "An element's sites are numbered as they come in the structure.", "The values leave out spin–orbit coupling."], "caution": "Some of these results are doubtful; see the notes after them.", "structure": {"cell": {"a": 17.363, "b": 5.118, "c": 6.739, "beta": 105.81}, "sites": [["Y", "4i", 0.0892, 0, 0.4365], ["Y", "4i", 0.1648, 0, 0.9734], ["Y", "4i", 0.297, 0, 0.6807], ["Y", "4i", 0.4662, 0, 0.2059], ["Ir", "2a", 0, 0, 0], ["Pd", "4i", 0.3115, 0, 0.2794]], "relaxed_in": "r²SCAN", "starting_structure": "a calculated one from the Alexandria database"}, "values": {"curie_temperature_K": null, "mean_field_temperature_K": null, "curie_weiss_temperature_K": 38, "model_keeps_the_order": false, "magnon_bandwidth_meV": null, "mean_spins_with_what_they_induce_μB": {"Y1": 0.25}, "chief_couplings": [{"pair": "Y1–Y1", "distance_Å": 3.43, "neighbours": 1, "J_meV": 9.3}, {"pair": "Y1–Y1", "distance_Å": 5.12, "neighbours": 2, "J_meV": -0.15}, {"pair": "Y1–Y1", "distance_Å": 5.85, "neighbours": 1, "J_meV": -0.46}, {"pair": "Y1–Y1", "distance_Å": 5.99, "neighbours": 2, "J_meV": 0.7}, {"pair": "Y1–Y1", "distance_Å": 6.16, "neighbours": 2, "J_meV": 0.32}, {"pair": "Y1–Y1", "distance_Å": 9.05, "neighbours": 4, "J_meV": 0.31}]}, "ground_state": {"method": "r²SCAN", "program": "dft", "energy_above_hull_meV_per_atom": 54, "magnetic_order": "ferromagnetic"}, "notes_on_the_results": {"notes": ["No d or f shell in it has a moment of over 0.25 μB, so the model takes the atoms with the largest moments for its spins. Such moments needn't act as rigid spins, so its temperatures may be far off.", "In this calculation it is a metal.", "All of one atom's couplings add up to: Y1 +9.94 meV. The model fades them out between 7 and 14 Å, and each sum is of the faded ones, though the chief couplings are given whole.", "Cooled in UppASD, the model ends in another collinear order, 1.8 meV per spin below this order. That gain is 27.0% of the cooled state's energy. In that state the Y1–Y1 pairs at 5.85 Å that are parallel in this order have a mean cosine of −1.00, and the Y1–Y1 pairs at 6.74 Å that are parallel in this order have a mean cosine of −1.00.", "In a classical Monte Carlo (UppASD) the cooled state orders at 22 K, against 53 K in mean field. Since that state isn't the collinear order that was calculated, neither of its temperatures is given as a value. Couplings from small turns may not hold so far from the calculated order, so they suggest only that turning some spins would lower it. Moments this small change their size as they turn, which the model leaves out, so the temperatures may be wrong by a factor of two or more.", "The remaining notes are on the crystal's structure and ground state.", "DFT often gives a metal weak moments that the real one lacks, so this one's may not be real."]}, "run_times": {"this_property": ["r²SCAN single point (11 atoms, 64 k-points, spin-polarised, light settings): 24 s on 4 vCPUs (AMD EPYC).", "r²SCAN single point with exchange couplings (11 atoms, 384 k-points, spin-polarised): 45 min on 16 vCPUs (AMD EPYC).", "UppASD, classical Heisenberg Monte Carlo temperature scan with the model's ground state (2 spins and 74 couplings per cell, supercells of some thousands of spins): 67 s on 16 vCPUs (AMD EPYC).", "Together these used 12 vCPU-hours."]}}